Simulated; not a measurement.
{"formula": "Ca3Ga2P4", "space_group": "C2/c", "property": "Bader charges", "method": {"name": "r²SCAN, with Bader's analysis of the density", "program": "our DFT code", "known_error": "In our tests on over 100 crystals, our DFT code's and VASP's mean charges of an element differed by 0.01 e in the median, and by about 0.3 e at most, in perchlorates, where our DFT code's match a calculation with all the electrons."}, "notes": ["Sites are numbered by element in the order of the structure's list, and are given only where an element's atoms differ by 0.05 e or more.", "A Bader charge is not an oxidation state: in a salt it's usually smaller, and in an alloy it also counts how the atoms share the space.", "Our own script averages the atoms' charges, and gives any maximum of the density on a bond between two like atoms of a non-metal or metalloid to those atoms.", "The remaining notes are on the crystal's structure and ground state.", "The gap in r²SCAN is typically 20 to 30% too narrow, by our tests."], "structure": {"cell": {"a": 12.619, "b": 9.853, "c": 6.451, "beta": 91.01}, "sites": [["Ca", "4e", 0, 0.1005, 0.25], ["Ca", "8f", 0.1215, 0.3728, 0.9758], ["Ga", "8f", 0.2026, 0.1214, 0.5917], ["P", "8f", 0.114, 0.328, 0.4786], ["P", "8f", 0.1538, 0.0879, 0.938]], "relaxed_in": "r²SCAN", "starting_structure": "a calculated one from the Materials Project"}, "values": {"mean_charges_e": {"Ca": 1.46, "Ga": 0.82, "P": -1.5}, "charges_of_unlike_sites_e": {"P1": -1.55, "P2": -1.46}, "mean_basin_volumes_Å3": {"Ca": 14.2, "Ga": 14.6, "P": 32.2}}, "ground_state": {"method": "r²SCAN", "program": "our DFT code", "energy_above_hull_meV_per_atom": 0, "magnetic_order": "none"}, "run_times": {"this_property": ["Our DFT code, r²SCAN single point with Bader charges (18 atoms, 90 k-points): 7 s on 16 vCPUs (AMD EPYC)."]}}